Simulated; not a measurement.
{"formula": "Mg4InGa15", "space_group": "P4/mmm", "property": "orbital make-up of the electronic states", "method": {"name": "r²SCAN, with Löwdin's projections of the states", "program": "our DFT code", "known_error": "In our tests on 61 crystals, our DFT code and VASP agreed within 0.05 eV on a centre and 1 point on a share nine times in ten, but another choice of orbitals often changes a share by 10 to 60% of itself, and typically moves a centre by 0.1 eV, or by 0.3 for an early metal's d and 0.7 for a metal's p."}, "notes": ["Our DFT code projects the states on free atoms' orbitals, made orthogonal by Löwdin's method, and our own script averages over energy, so counts and shares are approximate.", "A shell's centre is the mean energy of the middle 80% of its filled states, over all its element's atoms, and its marks are the means around their 10% and 90% points. Its count includes its share of the bonds, so a formally empty shell has one too.", "Energies are from the Fermi level, and states are counted down to −17 eV. A shell may have gaps between its marks, so its centre is a mean and needn't be a level. Weight in a distant band can pull a mark far out, and the centre too.", "Densities of states are of both spins, and are converged to about 5%, except beside narrow peaks and in dips. Those at the Fermi level are averaged over about 0.1 eV, so beside a steep edge they take in its tail.", "The rest of the states lies in shells that aren't named, such as most elements' outer s, or in no orbital, as between the atoms. Most metals' empty p shells aren't projected on, so their neighbours' counts and shares take in part of that weight.", "These states are calculated without spin–orbit coupling, which would split In 5p."], "structure": {"cell": {"a": 4.125, "c": 21.487}, "sites": [["Mg", "2g", 0, 0, 0.208], ["Mg", "2g", 0, 0, 0.4025], ["In", "1a", 0, 0, 0], ["Ga", "1c", 0.5, 0.5, 0], ["Ga", "2e", 0, 0.5, 0.5], ["Ga", "2h", 0.5, 0.5, 0.2084], ["Ga", "2h", 0.5, 0.5, 0.4027], ["Ga", "4i", 0, 0.5, 0.1098], ["Ga", "4i", 0, 0.5, 0.3053]], "relaxed_in": "r²SCAN", "starting_structure": "a calculated one from the Alexandria database"}, "values": {"filled_shells": {"In 5s": {"electrons_per_atom": 1.1, "centre_eV": -4.72, "lower_mark_eV": -9.6, "upper_mark_eV": -0.9}, "In 5p": {"electrons_per_atom": 1.7, "centre_eV": -4.71, "lower_mark_eV": -9.4, "upper_mark_eV": -0.8}, "Ga 4s": {"electrons_per_atom": 1.3, "centre_eV": -5.56, "lower_mark_eV": -9.8, "upper_mark_eV": -1.2}, "Ga 4p": {"electrons_per_atom": 2.1, "centre_eV": -3.96, "lower_mark_eV": -8.7, "upper_mark_eV": -0.7}}, "states_at_the_fermi_level_per_eV_per_atom": 0.32, "mean_states_per_eV_per_atom_in_ranges_from_the_fermi_level": {"−1.5 to 0 eV": 0.34, "−0.3 to 0 eV": 0.33, "0 to 0.3 eV": 0.35, "0 to 1.5 eV": 0.37}, "shares_at_the_fermi_level_percent": {"Ga 4p": 62, "Ga 4s": 25, "In 5p": 3, "In 5s": 2, "the rest": 9}, "states_at_the_fermi_level_per_eV_per_atom_of_its_element": {"In 5s": 0.11, "In 5p": 0.19, "Ga 4s": 0.1, "Ga 4p": 0.26}}, "ground_state": {"method": "r²SCAN", "program": "our DFT code", "energy_above_hull_meV_per_atom": 94, "magnetic_order": "none"}, "notes_on_the_results": {"notes": ["Within 1.5 eV of the Fermi level the density of states, per eV and atom and averaged over about 0.1 eV, is highest (0.40) at +0.75 eV. Within 1.5 eV of the Fermi level it is lowest (0.32) at the Fermi level."]}, "run_times": {"this_property": ["Our DFT code, r²SCAN single point with density of states (20 atoms, 243 k-points, 768-point k-mesh for the density of states): 45 s on 16 vCPUs (AMD EPYC)."]}}